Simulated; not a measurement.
{"material": "amorphous SiO₂/largely crystalline HfO₂ with an oxide layer of 75% Po and 25% Lu", "family": "dipole layers between amorphous silica and largely crystalline hafnia", "design": {"dopant": "Lu", "codopant": "Po", "share": 75}, "added_cations_1e14_per_cm2": {"Lu": 1.81, "Po": 5.44}, "method": "Learned potentials made this structure. NEP89 quenched the two films, and PET-MAD relaxed them, and then, with every mass set to 25 u, melted the middle of the stack at 5000 K, held it at 3200 K for 4.5 ps, cooled it to 1400 K in 9 ps and then to 100 K, and relaxed it. r²SCAN at 500 eV (PAW, Γ point, dipole correction) then relaxed it for up to 12 steps, towards 0.12 eV/Å. Atoms tagged 0 stayed where the potentials put them, and those tagged 2 moved as one body. The undoped stacks' and crystalline oxides' values were calculated beforehand in the DFT code, with the same PAW files. A threshold shift is the vacuum step of a blank, which is the same stack with a layer of HfO₂, less this stack's.", "check_against_measurements": "This method missed its check: for six elements, differences between mean shifts were 0.32 V off, where 0.25 was allowed and predicting no change gives 0.44. That supports a large change's direction, and not its size. The other quantities are unchecked. No measured shift was compared for Lu. No measured shift was compared for Po.", "limits": "There is no silicon channel, gate metal or fixed charge, and the layer was put at the interface by hand. The potentials have no explicit long-range electrostatics. PET-MAD's energies favour large dipoles more than r²SCAN's do, so it probably exaggerates differences between layers. The slab's free faces can set its gap. The melt's height is fixed by an assumed volume for each oxide, which the added thickness mostly repeats.", "note": "This is one small glass. Its step scatters from glass to glass by 0.6 to 1.2 V, depending on the layer, so only the mean of many is a prediction. A state's shares are as the DFT code divides it among the atoms, and another division would give other shares.", "zero_of_the_shifts": "The blank only adds HfO₂ to HfO₂, which should shift nothing, yet its vacuum step lies 0.26 ± 0.05 V from that of the stack with no layer, for an unknown cause. So the zero of these shifts is unsure by about that much, and those from the blank were mostly more negative than the measured ones.", "threshold_shift_of_all_cells_V": {"mean": -0.796, "standard_error": 0.071, "cells": 125, "mean_from_the_stack_with_no_layer": -0.527}, "r2SCAN": {"vacuum_step_hafnia_less_silica_eV": -0.461, "slab_gap_eV": 3.087, "highest_filled_state_shares": {"Si": 0.0, "O": 0.95, "Hf": 0.05, "Lu": 0.0, "Po": 0.0}, "lowest_empty_state_shares": {"Si": 0.01, "O": 0.47, "Hf": 0.05, "Lu": 0.01, "Po": 0.46}, "threshold_shift_V": -1.14, "largest_force_left_eV_per_angstrom": 0.064, "dopants": {"Lu": {"effective_coordination_number": 5.02, "oxygen_bond_angstrom": 2.212, "share_of_its_oxygens_on_Si": 0.36, "share_of_its_oxygens_on_Hf": 0.45}, "Po": {"effective_coordination_number": 4.21, "oxygen_bond_angstrom": 2.144, "share_of_its_oxygens_on_Si": 0.29, "share_of_its_oxygens_on_Hf": 0.62}}, "Si_O_Si_bridges": 42, "oxygens_on_one_Si": 12, "O_O_bonds": 0}, "structure_from_the_learned_potentials": {"cell_angstrom": [10.5, 10.5, 29.0], "elements": "Si Si Si Si O Si O O O O O O O O Si O Si O O O O Si Si O Si O Si Si O Si O Si O O Si O O Si Si O Si O O O Si O Si O O O O O O O O Si O O O Si O O O O O O Si O O O Si O O O O Hf Hf Hf O O Hf O Hf O Hf O O Hf O O Hf Hf O O Hf Hf O O Hf Hf O O O O Hf O O Hf O Hf O O Hf O O O O O O O Hf O O O O Hf Hf O O O O O Hf Hf O O O O O O O O Hf Hf O O Lu Po Lu Po Po O O O O Po O O O O O Po O O O O Po", "tags": "10110101010010101001100110010000001010010001110011011111001011010101111012222222211112211112212111111122111221212121221211121121221112221212222211111111111111111111111", "positions_angstrom": [[6.501, 8.125, 18.211], [0.029, 0.477, 6.075], [3.871, 2.001, 11.505], [1.305, 1.112, 9.765], [0.359, 4.674, 5.436], [8.901, 2.255, 10.782], [9.82, 3.483, 7.458], [7.679, 1.164, 10.872], [0.684, 6.24, 7.646], [5.951, 10.499, 9.006], [0.181, 1.954, 5.424], [3.672, 9.9, 7.727], [10.37, 7.538, 9.946], [10.15, 7.222, 5.447], [4.393, 3.966, 9.359], [7.643, 7.976, 5.525], [10.316, 6.159, 9.029], [6.54, 6.491, 7.323], [8.519, 3.264, 5.155], [4.603, 8.691, 12.953], [1.452, 10.48, 15.313], [5.299, 6.483, 8.335], [2.772, 0.63, 7.126], [3.864, 2.958, 12.764], [7.116, 10.353, 10.135], [7.267, 3.893, 7.377], [9.726, 9.904, 8.596], [1.873, 5.188, 10.872], [4.418, 3.445, 7.826], [9.18, 8.419, 5.951], [9.658, 9.838, 5.276], [4.358, 3.107, 6.256], [4.987, 6.878, 5.244], [2.139, 1.494, 8.354], [5.406, 8.644, 14.411], [1.559, 10.446, 6.284], [1.693, 4.65, 12.359], [0.732, 6.16, 6.016], [6.57, 6.749, 5.735], [5.245, 7.984, 8.882], [3.713, 6.039, 5.907], [9.44, 8.628, 7.57], [3.912, 6.239, 7.511], [4.762, 2.696, 10.3], [4.654, 9.474, 8.94], [2.134, 6.814, 10.977], [8.556, 4.02, 8.332], [9.779, 0.637, 7.52], [3.216, 1.904, 15.946], [7.998, 6.2, 13.143], [2.232, 6.563, 5.514], [10.409, 1.86, 10.299], [5.391, 5.28, 9.424], [6.446, 9.394, 11.276], [8.314, 3.281, 9.703], [0.813, 7.704, 11.334], [7.074, 5.351, 5.084], [8.817, 5.601, 8.655], [5.193, 7.145, 14.967], [9.993, 3.36, 5.847], [0.463, 5.035, 10.029], [2.428, 1.433, 10.907], [3.708, 4.437, 5.559], [0.646, 10.126, 9.405], [3.584, 1.677, 6.167], [8.232, 2.507, 18.678], [7.146, 3.866, 5.753], [2.966, 4.471, 9.925], [3.922, 9.477, 10.395], [8.473, 9.727, 9.573], [4.859, 9.659, 11.711], [5.812, 2.971, 5.522], [6.124, 4.375, 17.697], [0.616, 6.587, 23.863], [7.62, 6.587, 23.856], [4.119, 10.468, 22.385], [5.868, 2.633, 23.486], [7.619, 10.47, 22.387], [5.869, 4.103, 22.093], [9.371, 6.632, 21.9], [9.368, 2.632, 23.492], [4.116, 4.409, 15.931], [5.729, 0.573, 19.594], [7.749, 5.08, 20.301], [0.612, 6.01, 16.506], [5.87, 6.631, 21.9], [9.37, 4.104, 22.102], [0.686, 9.297, 18.301], [4.289, 5.329, 20.156], [1.741, 0.711, 17.801], [3.435, 10.335, 16.497], [7.619, 5.218, 22.383], [7.615, 3.78, 23.913], [2.535, 6.146, 18.033], [0.619, 5.22, 22.388], [3.864, 6.398, 16.177], [0.566, 5.339, 20.354], [5.098, 7.099, 17.859], [0.992, 2.024, 16.047], [2.263, 1.369, 19.67], [8.077, 0.738, 14.166], [5.513, 2.555, 19.355], [2.366, 1.384, 21.903], [2.368, 9.356, 22.102], [9.358, 1.187, 19.632], [3.05, 3.041, 18.718], [9.472, 1.866, 16.317], [0.617, 10.47, 22.389], [5.871, 1.38, 21.903], [5.994, 4.431, 19.664], [2.365, 6.635, 21.905], [10.408, 6.922, 12.524], [4.119, 5.219, 22.384], [6.563, 2.341, 16.043], [4.12, 6.585, 23.858], [2.14, 5.971, 15.145], [9.368, 9.355, 22.097], [4.12, 3.778, 23.911], [1.14, 3.895, 16.913], [5.87, 9.353, 22.096], [4.659, 2.833, 17.204], [7.652, 0.251, 20.237], [9.561, 8.869, 14.532], [0.618, 1.338, 23.863], [2.794, 9.026, 18.291], [9.329, 6.442, 19.738], [2.369, 2.632, 23.489], [7.022, 8.79, 14.198], [7.617, 9.029, 23.913], [0.616, 9.03, 23.914], [0.446, 8.063, 16.614], [3.914, 0.282, 20.309], [1.41, 4.307, 18.897], [2.368, 7.883, 23.49], [4.119, 9.027, 23.912], [0.619, 3.78, 23.916], [9.497, 10.377, 18.033], [7.619, 1.338, 23.862], [7.696, 7.264, 18.832], [4.118, 1.336, 23.858], [2.369, 4.105, 22.1], [9.368, 1.384, 21.906], [5.869, 7.881, 23.486], [9.368, 7.882, 23.486], [8.742, 2.864, 12.274], [3.016, 8.39, 15.795], [8.41, 10.153, 16.0], [8.164, 3.471, 16.85], [2.709, 3.953, 14.142], [1.257, 8.609, 14.513], [7.039, 2.292, 13.71], [4.95, 9.969, 15.218], [9.782, 5.67, 15.172], [0.067, 7.953, 19.504], [6.983, 9.052, 17.015], [8.498, 8.159, 12.877], [8.132, 3.823, 14.518], [0.667, 0.078, 20.163], [1.031, 9.1, 12.08], [0.878, 2.99, 14.39], [0.558, 2.602, 19.586], [3.66, 7.464, 19.413], [4.798, 0.766, 17.729], [4.763, 0.729, 12.051], [10.059, 5.419, 18.122], [5.616, 8.97, 19.301], [9.655, 4.841, 13.322]]}, "structure_after_r2SCAN": {"cell_angstrom": [10.5, 10.5, 29.0], "elements": "Si Si Si Si O Si O O O O O O O O Si O Si O O O O Si Si O Si O Si Si O Si O Si O O Si O O Si Si O Si O O O Si O Si O O O O O O O O Si O O O Si O O O O O O Si O O O Si O O O O Hf Hf Hf O O Hf O Hf O Hf O O Hf O O Hf Hf O O Hf Hf O O Hf Hf O O O O Hf O O Hf O Hf O O Hf O O O O O O O Hf O O O O Hf Hf O O O O O Hf Hf O O O O O O O O Hf Hf O O Lu Po Lu Po Po O O O O Po O O O O O Po O O O O Po", "tags": "10110101010010101001100110010000001010010001110011011111001011010101111012222222211112211112212111111122111221212121221211121121221112221212222211111111111111111111111", "positions_angstrom": [[6.33, 7.977, 18.103], [0.029, 0.477, 6.075], [3.855, 1.978, 11.489], [1.297, 1.103, 9.755], [0.359, 4.674, 5.436], [8.885, 2.237, 10.758], [9.82, 3.483, 7.458], [7.648, 1.163, 10.825], [0.684, 6.24, 7.646], [5.96, 10.489, 8.965], [0.181, 1.954, 5.424], [3.672, 9.9, 7.727], [10.376, 7.527, 9.93], [10.15, 7.222, 5.447], [4.387, 3.959, 9.357], [7.643, 7.976, 5.525], [10.315, 6.149, 9.018], [6.54, 6.491, 7.323], [8.519, 3.264, 5.155], [4.542, 8.608, 12.854], [1.38, 10.388, 15.107], [5.299, 6.483, 8.335], [2.772, 0.63, 7.126], [3.862, 2.935, 12.75], [7.108, 10.342, 10.105], [7.267, 3.893, 7.377], [9.726, 9.904, 8.596], [1.842, 5.133, 10.859], [4.418, 3.445, 7.826], [9.18, 8.419, 5.951], [9.658, 9.838, 5.276], [4.358, 3.107, 6.256], [4.987, 6.878, 5.244], [2.139, 1.494, 8.354], [5.311, 8.532, 14.327], [1.559, 10.446, 6.284], [1.619, 4.55, 12.318], [0.732, 6.16, 6.016], [6.57, 6.749, 5.735], [5.255, 7.981, 8.888], [3.713, 6.039, 5.907], [9.44, 8.628, 7.57], [3.912, 6.239, 7.511], [4.75, 2.679, 10.292], [4.662, 9.469, 8.918], [2.115, 6.752, 10.992], [8.556, 4.02, 8.332], [9.779, 0.637, 7.52], [3.071, 1.814, 15.816], [7.927, 6.127, 12.978], [2.232, 6.563, 5.514], [10.393, 1.836, 10.278], [5.381, 5.277, 9.427], [6.423, 9.384, 11.241], [8.305, 3.278, 9.694], [0.803, 7.662, 11.326], [7.074, 5.351, 5.084], [8.817, 5.601, 8.655], [5.088, 7.025, 14.856], [9.993, 3.36, 5.847], [0.44, 5.006, 10.003], [2.409, 1.42, 10.905], [3.708, 4.437, 5.559], [0.649, 10.111, 9.401], [3.584, 1.677, 6.167], [8.066, 2.334, 18.537], [7.146, 3.866, 5.753], [2.949, 4.445, 9.906], [3.903, 9.49, 10.352], [8.482, 9.71, 9.584], [4.831, 9.635, 11.674], [5.812, 2.971, 5.522], [6.015, 4.238, 17.583], [0.458, 6.417, 23.697], [7.461, 6.416, 23.69], [3.961, 10.298, 22.22], [5.71, 2.462, 23.32], [7.46, 10.3, 22.221], [5.71, 3.933, 21.928], [9.212, 6.461, 21.735], [9.209, 2.462, 23.327], [4.017, 4.307, 15.836], [5.582, 0.417, 19.447], [7.603, 4.899, 20.129], [0.507, 5.922, 16.435], [5.712, 6.46, 21.734], [9.211, 3.933, 21.936], [0.521, 9.144, 18.176], [4.116, 5.208, 19.98], [1.601, 0.552, 17.632], [3.282, 10.203, 16.359], [7.461, 5.048, 22.217], [7.456, 3.61, 23.748], [2.361, 6.013, 17.882], [0.461, 5.05, 22.223], [3.745, 6.292, 16.064], [0.408, 5.171, 20.184], [4.945, 6.954, 17.728], [0.807, 1.872, 15.907], [2.122, 1.188, 19.523], [7.899, 0.657, 13.987], [5.371, 2.402, 19.201], [2.207, 1.213, 21.738], [2.209, 9.186, 21.936], [9.2, 1.021, 19.494], [2.903, 2.873, 18.595], [9.3, 1.755, 16.165], [0.458, 10.3, 22.223], [5.712, 1.21, 21.737], [5.828, 4.279, 19.552], [2.206, 6.464, 21.739], [10.363, 6.916, 12.494], [3.96, 5.048, 22.219], [6.429, 2.249, 15.879], [3.962, 6.415, 23.693], [2.01, 5.848, 15.043], [9.209, 9.184, 21.931], [3.961, 3.607, 23.746], [1.002, 3.744, 16.76], [5.711, 9.182, 21.93], [4.516, 2.69, 17.078], [7.499, 0.072, 20.067], [9.456, 8.837, 14.412], [0.46, 1.167, 23.698], [2.63, 8.868, 18.179], [9.172, 6.261, 19.59], [2.21, 2.462, 23.323], [6.936, 8.667, 14.13], [7.459, 8.858, 23.748], [0.457, 8.86, 23.748], [0.325, 7.953, 16.484], [3.763, 0.115, 20.141], [1.251, 4.112, 18.752], [2.209, 7.712, 23.324], [3.961, 8.857, 23.747], [0.46, 3.61, 23.75], [9.356, 10.246, 17.864], [7.46, 1.167, 23.697], [7.538, 7.104, 18.677], [3.959, 1.165, 23.692], [2.21, 3.934, 21.934], [9.21, 1.213, 21.741], [5.711, 7.71, 23.32], [9.209, 7.711, 23.321], [8.716, 2.84, 12.239], [2.9, 8.269, 15.657], [8.21, 10.079, 15.86], [8.009, 3.369, 16.78], [2.586, 3.807, 14.13], [1.128, 8.504, 14.383], [6.946, 2.28, 13.63], [4.845, 9.864, 15.112], [9.69, 5.669, 15.064], [-0.079, 7.762, 19.342], [6.804, 8.964, 16.947], [8.394, 8.072, 12.8], [8.06, 3.776, 14.452], [0.513, -0.092, 19.998], [1.088, 9.051, 12.071], [0.708, 2.86, 14.26], [0.398, 2.423, 19.426], [3.496, 7.307, 19.295], [4.655, 0.624, 17.578], [4.741, 0.701, 12.042], [9.872, 5.215, 17.959], [5.43, 8.787, 19.209], [9.585, 4.767, 13.269]]}, "run_times": ["melt and quench of 2 cells with the learned potential PET-MAD, 64 runs (167 atoms): 2,198 to 5,566 s each on 4 vCPUs (AMD EPYC, Intel Xeon).", "r²SCAN relaxation, 126 runs (167 atoms): 464 to 2,508 s each on 16 vCPUs (AMD EPYC, Intel Xeon).", "HSE06 single point, 4 runs (167 atoms): 649 to 1,400 s each on 16 vCPUs (AMD EPYC, Intel Xeon)."]}